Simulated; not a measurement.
{"material": "P4/mmm FePt(101) on I4/mcm Pt₃Ge(101)", "family": "joints between two conductors", "design": {"substrate": "Pt3Ge", "film": "FePt", "fit": 1}, "method": "One abrupt interface between two stoichiometric slabs in vacuum, at 0 K, with the film strained to the substrate. Indices are on the axes of each space group's standard setting. Each crystal was relaxed beforehand in r²SCAN+rVV10 in VASP. The learned potential PET-MAD ranked its faces and endings, and with D3 chose the arrangement, and but for magnetic metals and some other magnets set the film's thinning and inner displacements and each slab's far face, which DFT holds as they are. r²SCAN+rVV10 in our DFT code (PAW, 480 eV, dipole correction) relaxed up to 6 Å on each side of the interface, and the same atoms of each slab alone, for up to three pairs of endings. The values are those of the pair with the highest work of separation less the cost of its two cuts, which is the potential's less what the bare slabs gain in DFT.", "check_against_measurements": {"summary": "The works were compared with published values for 30 pairs. The 6 pairs of solid elements, whose values rest on estimated surface energies, were 0.27 J/m² off (root mean square), but the 24 of a metal on a carbide, nitride or boride, mostly measured as liquid drops and then raised by 28% (the median by which the solid metals' calculated surface energies exceed their liquids' measured surface tensions), were 1.3 J/m² too high on average, and their differences hardly beat predicting none (1.15 against 1.26 J/m²). The work functions of 41 faces, nearly all of elements, were 0.31 eV off, and 0.11 eV too low on average. Works between other compounds, and the distance, are unchecked. About a fifth of the library was added after this comparison: most of its magnets, ordered alloys and semimetals, every crystal of over 24 atoms, and those with Pr, Nd or a noble gas.", "properties": {"work of separation": {"bar": "missed, with an error in a change of 1.18 J/m², against a bar of 0.45 and 1.44 for predicting no change", "least_change_taken_as_resolved": "1.45 J/m²"}, "contact potential": {"bar": "missed, with an error in a change of 0.41 eV, against a bar of 0.30 and 0.82 for predicting no change", "least_change_taken_as_resolved": "0.45 eV"}}}, "warnings": ["Nothing tests how far the two crystals would react in time, or whether this interface could be grown. Other faces, endings or oxygen contents can give very different values."], "caution": "Some of these results are doubtful; see the notes after them.", "substrate": {"formula": "Pt3Ge", "space_group": "I4/mcm", "lattice_lengths_A": [5.519, 5.519, 7.98], "face": "(101)", "cells_in_the_ending": 1, "outer_planes_before_relaxing": "Pt₂Ge, Pt at 0.5 Å, Pt₂Ge at 2.4 Å, Pt at 2.8 Å", "on_the_relaxed_bare_face": "each element's outermost atom lies at a depth of 0.0 Å for Ge and 0.1 Å for Pt", "bare_work_function_eV": 5.41}, "film": {"formula": "FePt", "space_group": "P4/mmm", "lattice_lengths_A": [2.727, 2.727, 3.709], "face": "(101)", "cells_in_the_ending": 1, "outer_planes_before_relaxing": "FePt, FePt at 2.2 Å", "on_the_relaxed_bare_face": "each element's outermost atom lies at a depth of 0.0 Å for Pt and 0.1 Å for Fe", "note": "The lattice lengths are the unstrained crystal's, and the bare levels the strained film's.", "bare_work_function_eV": 4.88}, "fit": "2 cells of FePt(101) on 1 of Pt₃Ge(101), with [11-1] along [010], in 26.8 Å² and 48 atoms; the film is strained by +4.4% and +2.1% in the plane and −3.6% along its normal", "values": {"work_of_separation_J_per_m2": 3.74, "shortest_distance_across_A": 2.56, "contact_potential_eV": -0.52}, "standard_errors": {}, "definitions": {"work_of_separation_J_per_m2": "The energy to part the interface into two relaxed slabs, with the film still strained.", "shortest_distance_across_A": "The shortest distance between an atom of the substrate and one of the film.", "contact_potential_eV": "The film's work function less the substrate's, on the bare faces that join."}, "search": ["the learned potential PET-MAD, with D3's dispersion, relaxed 32 placings, and has a work of separation of 4.35 J/m² for this one", "Pt₃Ge ends, before relaxing and in one cell of its face, in Pt₂Ge, Pt at 0.5 Å, Pt₂Ge at 2.4 Å, Pt at 2.8 Å", "FePt ends, before relaxing and in one cell of its face, in FePt, FePt at 2.2 Å", "FePt's (101) is (111) on the fcc-like axes that are often used for it", "the potential has no spin, and was given Cr in place of Fe", "in the search, ferromagnetic FePt kept its bulk's structure throughout"], "other_endings": [], "bonding": "shortest distance across 2.56 Å (Pt–Ge, the film's atom first); contacts within 1.17 times their covalent radii and 0.7 Å of both atoms' shortest: Pt–Ge 7.5 per nm² at 2.56–2.59 Å, Fe–Pt 18.7 per nm² at 2.60–2.85 Å, Pt–Pt 14.9 per nm² at 2.74–2.87 Å, Fe–Ge 3.7 per nm² at 2.77 Å", "structure": {"cell_A": [[5.519, 0.0, 0.0], [2.759, 4.851, 0.0], [0.0, 0.0, 38.4]], "symbols": "Pt Pt Ge Pt Pt Pt Ge Pt Pt Pt Ge Pt Pt Pt Ge Pt Pt Pt Ge Pt Pt Pt Ge Pt Fe Pt Fe Pt Fe Pt Fe Pt Fe Pt Fe Pt Fe Pt Fe Pt Fe Pt Fe Pt Fe Pt Fe Pt", "substrate_atoms": 24, "positions_from_the_learned_potential_A": [[1.71, 0.77, 7.15], [2.57, 3.59, 7.33], [5.64, 3.52, 7.02], [4.37, 1.44, 7.39], [6.44, 2.44, 9.24], [2.82, 0.33, 9.61], [5.34, 0.24, 9.36], [3.8, 2.97, 9.79], [7.24, 4.01, 11.51], [5.52, 1.78, 11.77], [2.76, 1.78, 11.77], [4.46, 4.39, 12.04], [3.82, 0.74, 13.78], [2.8, 3.38, 14.07], [5.38, 3.34, 14.08], [1.04, 1.2, 14.29], [4.47, 2.07, 16.14], [5.44, 4.73, 16.16], [2.96, 4.82, 16.39], [1.84, 2.65, 16.62], [1.39, 0.41, 18.62], [5.44, 2.8, 18.64], [2.94, 2.69, 18.77], [4.21, 0.32, 18.51], [1.07, 1.82, 31.38], [2.45, 4.25, 31.38], [2.52, 2.67, 29.26], [5.28, 2.67, 29.26], [3.98, 3.53, 27.14], [6.73, 3.53, 27.14], [1.29, 1.95, 25.03], [2.67, 4.38, 25.03], [2.74, 2.8, 22.91], [5.5, 2.8, 22.91], [5.57, 1.23, 20.79], [6.95, 3.65, 20.79], [5.21, 4.25, 31.38], [3.83, 1.82, 31.38], [3.9, 0.25, 29.26], [1.14, 0.25, 29.26], [5.36, 1.1, 27.14], [2.6, 1.1, 27.14], [5.43, 4.38, 25.03], [4.05, 1.95, 25.03], [4.12, 0.38, 22.91], [1.36, 0.38, 22.91], [4.19, 3.65, 20.79], [2.81, 1.23, 20.79]], "relaxed_positions_A": [[1.71, 0.77, 7.15], [2.57, 3.59, 7.33], [5.64, 3.52, 7.02], [4.37, 1.44, 7.39], [6.44, 2.44, 9.24], [2.82, 0.33, 9.61], [5.34, 0.24, 9.36], [3.8, 2.97, 9.79], [7.24, 4.01, 11.51], [5.52, 1.78, 11.77], [2.76, 1.78, 11.77], [4.46, 4.39, 12.04], [3.82, 0.74, 13.78], [2.79, 3.37, 14.05], [5.4, 3.37, 14.1], [1.02, 1.2, 14.29], [4.44, 2.13, 16.13], [5.41, 4.83, 16.18], [2.95, 4.85, 16.39], [1.78, 2.69, 16.62], [1.44, 0.29, 18.66], [5.33, 2.6, 18.69], [2.88, 2.39, 18.78], [4.23, 0.0, 18.51], [1.26, 1.57, 31.49], [2.64, 4.0, 31.49], [2.72, 2.42, 29.37], [5.48, 2.42, 29.37], [4.17, 3.28, 27.25], [6.93, 3.28, 27.25], [1.51, 1.74, 25.08], [2.87, 4.14, 25.13], [2.89, 2.54, 22.98], [5.66, 2.55, 22.96], [5.62, 0.94, 20.81], [7.11, 3.36, 20.8], [5.4, 4.0, 31.49], [4.02, 1.57, 31.49], [4.1, -0.0, 29.37], [1.34, -0.0, 29.37], [5.55, 0.85, 27.25], [2.79, 0.85, 27.25], [5.64, 4.15, 25.08], [4.26, 1.72, 25.13], [4.27, 0.09, 23.01], [1.5, 0.14, 22.99], [4.3, 3.49, 20.9], [3.0, 0.93, 20.89]], "largest_force_eV_per_A": 0.051}, "notes_on_the_results": {"warnings": ["The joined cell has rearranged, moving an atom of Pt in Pt₃Ge by 1.3 Å, and another search could end elsewhere."]}, "run_times": ["structure search with the learned potential PET-MAD and D3 (48 atoms): 128 s on 16 vCPUs (AMD EPYC).", "r²SCAN+rVV10 relaxation of a slab in our DFT code, 3 runs (24 to 48 atoms): 38 to 811 s each on 16 vCPUs (AMD EPYC, Intel Xeon).", "r²SCAN+rVV10 single point of a slab in our DFT code, 3 runs (24 to 48 atoms): 27 to 636 s each on 16 vCPUs (AMD EPYC, Intel Xeon)."]}